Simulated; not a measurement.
{"formula": "SrIn2TiF8", "space_group": "P2/m", "property": "surface energy and band edges", "of": {"face": "(0 0 1)", "termination": "half a plane of In, with F at 1.67 Å beneath it as cut"}, "method": {"name": "r²SCAN+U+rVV10 (U = 1.4 eV on Ti) on a slab", "program": "dft"}, "notes": ["The cut leaves half of one plane on each side, and a face that ends in a whole plane can have very different values.", "The cut breaks 18.8 In–F (2.50 to 2.79 Å) bonds per nm², for the two new faces together.", "With a U, the d or f electrons at a face may have several states, and no other was sought.", "The slab is bare and stoichiometric. A learned potential (PET-OMat) chose its cut and starting positions, from which r²SCAN+U+rVV10 relaxed it.", "The remaining notes are on the crystal's structure and ground state.", "In our tests on five chlorides and bromides, the gap in r²SCAN with a U was up to 1.5 eV too narrow. We have tested no fluoride, whose gap may be several eV too narrow."], "caution": "Some of these results are doubtful; see the notes after them.", "structure": {"cell": {"a": 4.404, "b": 7.228, "c": 6.356, "beta": 94.03}, "sites": [["Sr", "1a", 0, 0, 0], ["In", "2l", 0.5, 0.2577, 0.5], ["Ti", "1b", 0, 0.5, 0], ["F", "2m", 0.4625, 0, 0.2362], ["F", "2n", 0.358, 0.5, 0.1664], ["F", "4o", 0.119, 0.3024, 0.8245]], "relaxed_in": "r²SCAN+U+rVV10 (U = 1.4 eV on Ti)", "starting_structure": "a calculated one from the Alexandria database", "slab": {"atoms": 36, "thickness_A": 19.0, "surface_cell": {"a": 4.4, "b": 7.23, "gamma": 90.0}}}, "values": {"surface_energy_J_per_m2": null, "ionisation_energy_eV": null, "electron_affinity_eV": null}, "ground_state": {"method": "r²SCAN+U+rVV10", "program": "dft", "energy_above_hull_meV_per_atom": 143, "magnetic_order": "none"}, "notes_on_the_results": {"notes": ["More than 3.5 Å below the face, neighbouring atoms move 1.4 Å against each other as the slab relaxes, so it may no longer be a piece of this crystal. The relaxed slab lies lower in energy than the crystal. So its figures are unreliable, and none is given as a value.", "The remaining notes are on the crystal's structure and ground state.", "The crystal's strongest bonds, judged by their lengths, formed layers before its relaxation, and now form a three-dimensional network."], "on_the_method": {"known_error": "None applies, since it gives no value."}}, "run_times": {"this_property": ["The learned potential PET-OMat, first guess at the structure, which DFT may not use (12 atoms): 11 s on 4 vCPUs (AMD EPYC).", "The learned potential PET-OMat, screening and relaxations of candidate slabs, 4 runs (at most 128 atoms): from 3.8 min (1 face) to 13 min (14 faces) on 16 vCPUs, summing to 26 min.", "r²SCAN+U+rVV10 relaxation in a fixed cell, 3 runs (cell with vacuum): from 56 s (36 atoms, 12 k-points, 16 steps) to 4.9 min (72 atoms, 4 k-points, 28 steps) on 16 vCPUs, summing to 7.4 min.", "r²SCAN+U+rVV10 single point, 4 runs: from 7 s (24 atoms, 54 k-points) to 36 s (72 atoms, 9 k-points, cell with vacuum) on 16 vCPUs, summing to 1.7 min.", "r²SCAN+U+rVV10 single point, 2 runs (12 atoms): 15 s (72 k-points) and 16 s (60 k-points) on 4 vCPUs (Intel Xeon).", "r²SCAN+U+rVV10 single point with band energies, 2 runs (12 atoms, bands at 1 k-point): 11 s (45 k-points) and 14 s (72 k-points) on 4 vCPUs (Intel Xeon).", "HSE06 single point with band energies (12 atoms, 72 k-points, bands at 1 k-point): 19 s on 16 vCPUs (Intel Xeon).", "Together these used 9.4 vCPU-hours.", "These runs were for 3 cuts of its faces together."]}}